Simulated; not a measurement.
{"formula": "LaCr2Al20", "space_group": "Fd-3m", "property": "magnetic ground state among collinear orders", "method": {"name": "r²SCAN", "program": "dft", "known_error": "On metals of V to Ni other than oxides and halides in our tests, it told rightly whether a magnet has a net moment or is an antiferromagnet in 82 of 96, made strong magnets' net moments 14% too large on average, and gave moments to 13 of 22 that have no magnetic order. Its competing phases and elements may have used one too. Put on one zero, their energies agreed within 0.13 meV per atom in nine of ten, but about one magnetic run in fifty ended in another state."}, "notes": ["The moments are spins alone, and a site's is that within a sphere whose radius is about 0.4 of its atom's shortest bond.", "A label such as Al2 counts that element's sites, in the structure's order.", "The polarisation is averaged over about 0.1 eV.", "Moments that are too large can reverse the polarisation's sign, as they do in iron.", "r²SCAN puts the magnetic metals Cr, Fe and Co too low in energy beside many of their compounds, so one that has been made can seem unstable, most of all where that element is among its competing phases.", "In our tests r²SCAN made most magnetic metals' net moments too large, a few by over half. A weak moment can be several times too large, and even a large one may not be real."], "caution": "Some of these results are doubtful; see the notes after them.", "values": {"magnetic_order": "ferromagnetic", "kind_of_order_is_decided_in_this_method": true, "net_moment_μB_per_formula_unit": 3.18, "magnetisation_T": 0.099, "site_moments_μB": {"Cr": 1.76, "Al2": -0.03}, "spin_polarisation_at_fermi_level_percent": 7, "list_of_orders": [{"order": "parallel spins", "energy_meV_per_magnetic_atom": 0}, {"order": "spins opposed in 1/4 of the Cr–Cr pairs at 5.11 Å", "energy_meV_per_magnetic_atom": 38}, {"order": "spins opposed in 1/3 of the Cr–Cr pairs at 5.11 Å", "energy_meV_per_magnetic_atom": 52}, {"order": "spins opposed in 2/3 of the Cr–Cr pairs at 5.11 Å", "energy_meV_per_magnetic_atom": 94}]}, "structure": {"origin_choice": 2, "cell": {"a": 14.443}, "sites": [["La", "8a", 0.125, 0.125, 0.125], ["Cr", "16d", 0.5, 0.5, 0.5], ["Al", "16c", 0, 0, 0], ["Al", "48f", 0.4894, 0.125, 0.125], ["Al", "96g", 0.0579, 0.0579, 0.3277]], "relaxed_in": "r²SCAN", "starting_structure": "a measured one from the Crystallography Open Database"}, "ground_state": {"method": "r²SCAN", "program": "dft", "energy_above_hull_meV_per_atom": 4}, "notes_on_the_results": {"notes": ["By their coarse meshes of k-points, the list's energies can be several meV off.", "This is the lowest state found from eight collinear starts. The list's distances and energies, per Cr, are from rougher runs with fewer k-points, on the structure relaxed from parallel spins. With the full k-points, and relaxed only where that promised a gain, the best other state lies 43 meV per Cr higher. The list leaves out the state without moments, which lies at +167."]}}